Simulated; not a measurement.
{"formula": "LaYNpO6", "space_group": "P-31c", "property": "relaxed structure and formation energy", "method": {"name": "r²SCAN+U (U = 1 eV on Np)", "program": "dft", "known_error": "On 18 oxides and halides of Np and Pu in our tests, each left out of the fit of its elements' energies, it missed measured formation enthalpies by 0.04 eV per atom on average, but, partly against estimated enthalpies, it put some halides 0.05 to 0.27 too low."}, "notes": ["A learned potential took the relaxation's first steps, and DFT finished it. No distortion of lower symmetry was looked for, except any that an order of spins or orbitals brings, so the crystal may be unstable against one.", "The values with spin–orbit coupling rest on a further run, with no atom moved and the spins started along c. All the others leave it out.", "The hull is built from a list of measured and predicted phases of these elements, in the same method. Most of those were relaxed by a learned potential and then loosely by DFT, which in a few left the potential's cell as it was.", "The energies of the metals with a U, and of O₂, F₂ and Cl₂, each have a shift that is fitted to measured formation enthalpies.", "The formation energy is relative to double hcp La, hcp Y (ferromagnetic in r²SCAN, unlike the real metal; the moments lower that metal by about 40 meV per Y atom), Np's fitted energy and O₂'s fitted energy.", "Our list of phases has no other structure of this formula, so none was compared.", "The moments on neptunium are the spins alone, without the orbital moment, which opposes the spin and is usually as large or larger. The real moments on neptunium, and their order, may be quite different, or they may vanish.", "Neptunium has no stable isotope, so this crystal is radioactive.", "The formation energy isn't corrected for spin–orbit coupling.", "In our tests on NpO₂ and PuO₂, the gap in r²SCAN+U was 0.9 to 1.4 eV too narrow (against the measured gaps in McCleskey et al., J. Appl. Phys. 113, 013515, 2013).", "With spin–orbit coupling a gap in r²SCAN+U is usually too narrow, so it needn't be nearer the real one than the gap without.", "r²SCAN+U can choose the wrong magnetic order, or give one to a crystal that really has none."], "caution": "Some of these results are doubtful; see the notes after them.", "values": {"formation_energy_eV_per_atom": -3.482, "energy_above_hull_meV_per_atom": 56, "band_gap_eV": 2.83, "gap_is_direct": false, "least_direct_gap_eV": 2.88, "density_g_per_cm3": 6.53, "volume_Å3_per_atom": 15.84, "magnetic_order": "ferromagnetic", "kind_of_order_is_decided_in_this_method": false, "net_moment_μB_per_formula_unit": 1.0, "band_gap_with_spin_orbit_eV": 2.55, "dimensions_of_bonding": 3, "is_polar": false, "nearest_neighbours_Å": {"Np–O": 2.07, "Y–O": 2.26, "La–O": 2.47}, "neighbours": {"La": "6 O at 2.47 Å [LaO₆ octahedron]", "Y": "6 O at 2.26 Å [YO₆ octahedron, angles 75 to 98°]", "Np": "6 O at 2.07 Å [NpO₆ octahedron, angles 84 to 94°]", "O": "1 Np at 2.07 Å, 1 Y at 2.26 Å and 1 La at 2.47 Å"}, "shortest_distances_of_other_pairs_Å": {"Y–Np": 3.34}, "lowest_mixture_of_other_formulas": [{"formula": "La2NpO6", "space_group": "Cc", "share_of_atoms": 0.5, "formation_energy_eV_per_atom": -3.526, "structure_is_by_analogy": true}, {"formula": "YNpO4", "space_group": "R-3m", "share_of_atoms": 0.267, "formation_energy_eV_per_atom": -3.625, "structure_is_from": "Alexandria"}, {"formula": "Y6NpO12", "space_group": "R-3", "share_of_atoms": 0.211, "formation_energy_eV_per_atom": -3.826, "structure_is_by_analogy": true}, {"formula": "O2", "share_of_atoms": 0.022}], "energy_above_that_mixture_meV_per_atom": 56}, "structure": {"cell": {"a": 5.783, "c": 9.845}, "sites": [["La", "2b", 0, 0, 0], ["Y", "2c", "1/3", "2/3", 0.25], ["Np", "2d", "2/3", "1/3", 0.25], ["O", "12i", 0.0252, 0.3686, 0.6384]], "relaxed_in": "r²SCAN+U (U = 1 eV on Np)", "before_relaxation": {"source": "a calculated one from the Alexandria database", "space_group": "P-31c", "cell": {"a": 5.809, "c": 9.927}, "sites": [["La", "2b", 0, 0, 0], ["Y", "2c", "1/3", "2/3", 0.25], ["Np", "2d", "2/3", "1/3", 0.25], ["O", "12i", 0.0261, 0.3676, 0.6382]]}}, "notes_on_the_results": {"notes": ["The lowest orders that were compared lie within 1 meV per magnetic atom of each other, so in this method the crystal would order only below about 10 K, if at all, unless other pairs of spins couple more strongly.", "Through its 6 O, La shares corners with 6 Y and 6 Np. Through its 6 O, Y shares edges with 3 Np, and corners with 6 La. Through its 6 O, Np shares edges with 3 Y, and corners with 6 La.", "The magnetic order is undecided, since the lowest states are too close to rank with confidence.", "The gap depends on the order: in r²SCAN+U and on the same k-points, another state, with opposed spins and no net moment, has a gap that is 0.09 eV wider.", "Occupations of the f shells' natural orbitals, out of 1 for each spin, with U = 1 eV on Np: Np, majority 0.99, 0.38, 0.36 × 2, 0.14, 0.13 × 2 and minority 0.28, 0.25 × 2, 0.13, 0.12 × 2, 0.00. These 5f orbitals are found without spin–orbit coupling, which would mix them, so the real states are combinations of them.", "The electrons with a U may settle in several states, and this is the lowest that a search found in this cell.", "The band gap is indirect, from Γ to a point near k = (0.29, 0, 0). Both edges of the gap belong to the majority spin. The least direct gap within one spin lies at Γ. Here k is in the reciprocal axes of the conventional cell."]}, "run_times": {"relaxation_and_ground_state": ["The learned potential PET-OMat, first guess at the structure, which DFT may not use (18 atoms): 10 s on 4 vCPUs (Intel Xeon).", "r²SCAN+U single point, 6 runs (18 atoms): from 10 s (32 k-points, light settings) to 42 s (48 k-points, spin-polarised) on 4 vCPUs (Intel Xeon), summing to 2.9 min.", "r²SCAN+U single point, 7 runs (spin-polarised): from 11 s (36 atoms, 16 k-points, light settings) to 52 s (18 atoms, 196 k-points) on 16 vCPUs (Intel Xeon), summing to 3.2 min.", "r²SCAN+U search for the lowest filling of the orbitals, 2 runs (18 atoms, 12 k-points, spin-polarised, light settings): 18 s to 2.9 min each on 4 vCPUs (Intel Xeon).", "r²SCAN+U relaxation (18 atoms, 48 k-points, spin-polarised, 5 steps): 55 s on 16 vCPUs (Intel Xeon).", "r²SCAN+U single point with band energies, 2 runs (18 atoms, 196 k-points, spin-polarised): 29 s (bands at 52 k-points) and 29 s (bands at 15 k-points) on 16 vCPUs (Intel Xeon).", "r²SCAN+U single point with band energies (18 atoms, 32 k-points, bands at 13 k-points, spin-polarised): 69 s on 4 vCPUs (Intel Xeon).", "r²SCAN+U+SOC single point with band energies, 2 runs (18 atoms, 32 k-points): 1.8 min (bands at 13 k-points) and 3.5 min (with a search for the band edges over many further k-points) on 16 vCPUs (Intel Xeon).", "Together these used 3.3 vCPU-hours."]}}